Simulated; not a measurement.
{"formula": "Y3NiAlS7", "space_group": "P6_3", "property": "magnetic ordering temperature, exchange couplings and magnons", "method": {"name": "r²SCAN linear response, with a classical Monte Carlo", "program": "The DFT code and UppASD 6.0.2"}, "notes": ["These values belong to the calculated collinear order, which may well not be the real one, and another order would have others.", "The spins are turned slightly, with all the electrons free to relax, and the energy is mapped on E = −Σ J e·e over pairs of unit vectors, so a positive J favours parallel spins.", "The model leaves out anisotropy, which can hold a collinear order against a small gain.", "The Curie–Weiss temperature is much rougher than an ordering temperature, and can have the wrong sign where couplings compete.", "A coupling's neighbours are the number of such pairs that an atom of its first site has, on average.", "With the same couplings, quantum spins S would have mean-field and Curie–Weiss temperatures (S + 1)/S times as large as these classical ones.", "The remaining notes are on the crystal's structure and ground state.", "r²SCAN can choose the wrong magnetic order, or give one to a crystal that really has none."], "caution": "Some of these results are doubtful; see the notes after them.", "values": {"neel_temperature_K": null, "mean_field_temperature_K": null, "curie_weiss_temperature_K": -116, "model_keeps_the_order": false, "magnon_bandwidth_meV": null, "mean_spins_with_what_they_induce_μB": {"Ni": 1.92}, "chief_couplings": [{"pair": "Ni–Ni", "distance_Å": 3.07, "neighbours": 2, "spins": "opposed", "J_meV": -15.0}, {"pair": "Ni–Ni", "distance_Å": 6.15, "neighbours": 2, "spins": "parallel", "J_meV": 0.22}, {"pair": "Ni–Ni", "distance_Å": 9.58, "neighbours": 6, "spins": "parallel", "J_meV": -0.07}]}, "structure": {"cell": {"a": 9.577, "c": 6.148}, "sites": [["Y", "6c", 0.1545, 0.3769, 0], ["Ni", "2a", 0, 0, 0.3337], ["Al", "2b", "1/3", "2/3", 0.4258], ["S", "2b", "1/3", "2/3", 0.7882], ["S", "6c", 0.0906, 0.5693, 0.2717], ["S", "6c", 0.1003, 0.2315, 0.5944]], "relaxed_in": "r²SCAN", "starting_structure": "a calculated one from the Materials Project"}, "ground_state": {"method": "r²SCAN", "program": "dft", "energy_above_hull_meV_per_atom": 3, "magnetic_order": "antiferromagnetic"}, "notes_on_the_results": {"notes": ["In this calculation it is an insulator.", "All of one atom's couplings add up to: Ni +30.2 meV. In such a sum each counts as positive where it favours this order. The model fades them out between 7 and 14 Å, and each sum is of the faded ones, though the chief couplings are given whole. In the model, parallel spins lie 30 meV per spin above this order, with the structure held.", "Cooled in UppASD, the model ends in a spiral or canted state, 0.21 meV per spin below this order. That gain is 1.3% of the cooled state's energy. In that state the Ni–Ni pairs at 9.58 Å that are parallel in this order have a mean cosine of −0.50, and the Ni–Ni pairs at 11.38 Å that are parallel in this order have a mean cosine of −0.50.", "In a classical Monte Carlo (UppASD) the cooled state orders at 10 K, against 118 K in mean field. Since that state isn't the collinear order that was calculated, neither of its temperatures is given as a value. Its couplings of over a twentieth of the strongest join the spins only into chains. The Monte Carlo's figure then rests on what little holds the order together, and on the shape of the sample that was simulated, so it isn't given as a value. Whether and where the real crystal orders would also depend on quantum fluctuations and on the anisotropy, which is left out.", "The response is on a k-mesh of 36 points, with a smearing of 0.05 eV.", "For Cr, Mn, Fe and Ni, r²SCAN's couplings are usually too strong (judging by Alaei et al., arXiv:2504.15764). Classical spins order too low, which partly hides that in the temperature.", "The remaining notes are on the crystal's structure and ground state.", "Without a U, the gap in r²SCAN of a compound with moments on an open d shell can be several times too narrow."]}, "run_times": {"this_property": ["r²SCAN single point (24 atoms, 36 k-points, spin-polarised, light settings): 29 s on 16 vCPUs (AMD EPYC).", "r²SCAN single point with exchange couplings (24 atoms, 36 k-points, spin-polarised): 5.5 min on 16 vCPUs (Intel Xeon).", "UppASD, classical Heisenberg Monte Carlo temperature scan with the model's ground state (2 spins and 50 couplings per cell, supercells of some thousands of spins): 2.2 min on 2 vCPUs (AMD EPYC).", "Together these used 1.7 vCPU-hours."]}}